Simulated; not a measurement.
{"formula": "EuBi2O4I", "space_group": "P4/mmm", "property": "dielectric response", "method": {"name": "r²SCAN finite displacements for the vibrations and the Born charges, by forces and Berry phases, and HSE06 perturbation theory for the electronic permittivity, at 0 K, in its magnetic order and averaged over that order's domains", "program": "dft", "known_error": "In our tests of this method on magnetic insulators in which HSE06 gave a value, most of them with a U, the electronic permittivity was typically 5% from the measured one (12 crystals, whose mean errors reached 10%), and the static one typically 7% (15, many measured at room temperature, whose mean errors reached 21%)."}, "notes": ["Perturbation theory here doesn't take r²SCAN with spin, so the electronic permittivity is HSE06's, on the same structure. In our tests HSE06's electronic permittivity was 5% below the measured one in MnO, but 20 and 51% above it in two compounds of Eu.", "The indices and the reflectance, at normal incidence, hold well below the gap and above the vibrations, and the polarisability is by Clausius and Mossotti's relation. A single permittivity is a mean over directions, and the single index and the reflectance follow from the mean electronic permittivity. The principal indices are listed lowest first, and the birefringence is their spread.", "Tensors have x along a and y in the plane of a and b, and a Born tensor is that of the atom at its site's listed position, with a row for each direction of the field.", "The listed frequencies are harmonic, at Γ and transverse, with each degenerate set given once. Stability away from Γ wasn't calculated.", "The values leave out spin–orbit coupling.", "The remaining notes are on the crystal's structure and ground state.", "r²SCAN puts Eu's filled 4f levels too high, which narrows the gap of a compound of divalent Eu or closes it, and its volume can be 5% too small. It also binds trivalent Eu too weakly, by about 0.6 eV for each Eu atom beyond its usual error, in our test against measurement.", "Beside the open 4f shell of trivalent Ce, Eu or Yb, the gap in r²SCAN usually opens at the 4f levels, and was 4 to 8 times too narrow in our tests on five oxides.", "With spin–orbit coupling a gap in r²SCAN is usually too narrow, so it needn't be nearer the real one than the gap without.", "r²SCAN can choose the wrong magnetic order, or give one to a crystal that really has none."], "caution": "Some of these results are doubtful; see the notes after them.", "structure": {"cell": {"a": 3.944, "c": 9.708}, "sites": [["Eu", "1a", 0, 0, 0], ["Bi", "2h", 0.5, 0.5, 0.2568], ["O", "4i", 0, 0.5, 0.1462], ["I", "1b", 0, 0, 0.5]], "relaxed_in": "r²SCAN", "starting_structure": "a measured one from the Crystallography Open Database"}, "values": {"static_permittivity": 24.6, "electronic_permittivity": 5.77, "ionic_permittivity": 18.8, "refractive_index": 2.4, "principal_refractive_indices": [2.277, 2.462, 2.462], "birefringence": 0.185, "reflectance_below_the_gap": 0.17, "electronic_polarisability_Å3_per_formula_unit": 22.1, "static_permittivity_tensor": [[29.2, 0, 0], [0, 29.2, 0], [0, 0, 15.5]], "electronic_permittivity_tensor": [[6.06, 0, 0], [0, 6.06, 0], [0, 0, 5.19]], "born_charges_e": [{"site": "Eu", "mean": 3.89, "tensor": [[3.43, 0, 0], [0, 3.43, 0], [0, 0, 4.82]]}, {"site": "Bi", "mean": 4.6, "tensor": [[5.29, 0, 0], [0, 5.29, 0], [0, 0, 3.23]]}, {"site": "O", "mean": -2.8, "tensor": [[-3.92, 0, 0], [0, -2.16, 0], [0, 0, -2.32]]}, {"site": "I", "mean": -1.91, "tensor": [[-1.86, 0, 0], [0, -1.86, 0], [0, 0, -2.0]]}], "infrared_active_frequencies_cm-1": [55, 69, 108, 186, 271, 398, 429], "permittivity_that_each_adds": [6.46, 2.39, 1.53, 0.01, 7.04, 1.04, 0.38], "other_optical_frequencies_cm-1": [56, 116, 256, 306, 392, 426, 512], "highest_polar_longitudinal_frequency_cm-1": 507}, "ground_state": {"method": "r²SCAN", "program": "dft", "energy_above_hull_meV_per_atom": 0, "magnetic_order": "antiferromagnetic"}, "notes_on_the_results": {"notes": ["Of the 18.8 that the ions add to the mean permittivity, 7.04 comes from the vibration at 271 cm⁻¹ (kinetic energy 88% O), 6.46 from that at 55 cm⁻¹ (82% I and 15% Bi) and 2.39 from that at 69 cm⁻¹ (82% I). The polar vibrations' mean frequency, weighted by what each adds and taken over inverse squares, is 81 cm⁻¹.", "The lowest optical vibration's kinetic energy is 82% I and 15% Bi, and the highest one's 96% O.", "Where the gap without exact exchange is narrow or closed, as it is here, HSE06's electronic permittivity can be far off.", "The structure's symmetry forbids piezoelectricity.", "For comparison, the crystal was relaxed again and calculated wholly in PBEsol, with a U of 8.8 eV on Eu. Its volume there is 2.9% smaller. Its gap on the k-mesh is then 1.37 eV. That gives a mean electronic permittivity of 6.89 and a static one of 25.7, with the lowest vibration at 58 cm⁻¹. That relaxation, and any run in PBEsol with phonons or Berry phases, count in this record's times, but not in its values.", "The remaining notes are on the crystal's structure and ground state.", "Its Eu has a moment of about 6 μB, which marks it as trivalent, or nearly so. The real trivalent ion has no moment in its ground state, since its orbital moment, which is left out here, cancels its spin. r²SCAN also puts its one empty majority-spin 4f level at or just above the Fermi level, which closes any real gap or makes it far too narrow."]}, "run_times": {"this_property": ["r²SCAN finite-difference Γ-point phonons with their ground state (16 atoms, 126 k-points, spin-polarised): 9.6 min on 16 vCPUs (Intel Xeon).", "r²SCAN single point with Berry-phase polarisation, 14 runs (16 atoms, 200 k-points, spin-polarised): 15 s to 1.9 min each on 16 vCPUs, summing to 11 min.", "HSE06 single point (16 atoms, 36 k-points, spin-polarised): 30 s on 16 vCPUs (Intel Xeon).", "HSE06 DFPT permittivity and Born charges with their ground state (16 atoms, 36 k-points, further k-points of its own for the field's response, spin-polarised): 9.5 min on 32 vCPUs (AMD EPYC).", "PBEsol+U single point, 4 runs (16 atoms, spin-polarised): from 8 s (16 k-points, light settings) to 15 s (36 k-points) on 4 vCPUs (AMD EPYC), summing to 46 s.", "PBEsol+U search for the lowest filling of the orbitals, 2 runs (16 atoms, 8 k-points, spin-polarised, light settings): 7 to 43 s each on 4 vCPUs (AMD EPYC).", "PBEsol+U relaxation, 2 runs (16 atoms, spin-polarised): 12 s (126 k-points, 2 steps) and 16 s (36 k-points, 6 steps) on 16 vCPUs (AMD EPYC).", "PBEsol+U single point with band energies, 2 runs (16 atoms, 126 k-points, spin-polarised): 20 s (bands at 65 k-points) and 20 s (bands at 33 k-points) on 16 vCPUs (AMD EPYC).", "PBEsol+U DFPT Γ-point phonons, permittivity and Born charges with their ground state (16 atoms, 72 k-points, 144-point k-mesh for the field's response in a reduced basis, spin-polarised): 27 min on 16 vCPUs (AMD EPYC).", "PBEsol+U DFPT permittivity and Born charges with their ground state (16 atoms, 300 k-points, further k-points of its own for the field's response, spin-polarised): 5.8 min on 16 vCPUs (Intel Xeon).", "Together these used 20 vCPU-hours."]}}